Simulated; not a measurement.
{"formula": "MgSiO3", "space_group": "Pbca", "property": "point defect", "of": {"defect": "O vacancy", "site": ["O", "8c", 0.1674, 0.1969, 0.7213]}, "method": {"name": "DD-RSH-CAM supercell at one k-point, with the atoms held where r²SCAN left them after a search in PBEsol, and corrected for its size", "program": "VASP 6.6.1, with our DFT code for the band gap and the permittivities, and pydefect 0.10.1 for the correction", "known_error": "Seven anion vacancies' levels were 0.2 eV from measured ones on average."}, "notes": ["Charges from +2 to 0 were calculated, in a supercell of 160 atoms whose images lie 10.2 Å apart. There, at one mean-value k-point, away from Γ, VASP relaxed ten defect structures with PBEsol, and then, with r²SCAN, the best at each charge that the defect held. A relaxation stops, often at its first step in the second functional, once it is predicted to gain under 4 meV more in the first or 8 meV in the second, and that gain is counted. One that runs out of steps may have up to 50 meV left. The size correction (after Kumagai and Oba) uses a static permittivity of 6.5 to 7.3 by axis. Of three sites it is on the one that is lowest at a charge of +2, by 0.61 and 0.98 eV in PBEsol. Its other charges were started only there, and on another site its levels may differ. Of the six sites that O has, only three were calculated.", "Only the nearest neighbours are listed, so longer bonds may be left out.", "In our tests on nine oxides of Zn, Cd or main-group metals, DD-RSH-CAM's gap was always wider than the measured one, by 0.7 eV on average. So this gap may be too wide, and levels may lie nearer one edge or both than is given.", "The remaining notes are on the crystal's structure and ground state.", "The gap in r²SCAN is typically 20 to 30% too narrow, by our tests."], "caution": "Some of these results are doubtful; see the notes after them.", "values": {"host_band_gap_eV": 9.21, "stable_charges": [2, 0], "further_charges_may_be_stable": true, "transition_levels": [{"charges": "+2/0", "above_valence_band_eV": 5.18, "below_conduction_band_eV": 4.04}]}, "structure": {"cell": {"a": 5.174, "b": 18.238, "c": 8.811}, "sites": [["Mg", "8c", 0.1359, 0.1241, 0.1543], ["Mg", "8c", 0.143, 0.1232, 0.5128], ["Si", "8c", 0.0497, 0.7284, 0.6582], ["Si", "8c", 0.2004, 0.0265, 0.8373], ["O", "8c", 0.0327, 0.6833, 0.1596], ["O", "8c", 0.0412, 0.6889, 0.4973], ["O", "8c", 0.1062, 0.5525, 0.6939], ["O", "8c", 0.1674, 0.1969, 0.7213], ["O", "8c", 0.1882, 0.5674, 0.9827], ["O", "8c", 0.1987, 0.5623, 0.3402]], "relaxed_in": "r²SCAN", "starting_structure": "a measured one from the Crystallography Open Database"}, "ground_state": {"method": "r²SCAN", "program": "our DFT code", "energy_above_hull_meV_per_atom": 0, "magnetic_order": "none"}, "notes_on_the_results": {"notes": ["VASP then ran DD-RSH-CAM on three of the defect's structures and on the perfect cell, with the atoms held. Those are the states that were stable in r²SCAN or might become so, and the hybrid hasn't tested any other charge. The valence-band top is the perfect cell's highest level, moved by r²SCAN's step from its k-point to the true top, and the gap of 9.2 eV is DD-RSH-CAM's by our DFT code. DD-RSH-CAM's share of exact exchange falls from 100% at short range to 37% at long range, which is the inverse of the crystal's electronic permittivity, and is half way between at 0.3 Å.", "As the Fermi level rises through the gap, the defect's charge goes from +2 to 0. (+2/0) lies 5.18 eV above the valence-band top and 4.04 eV below the conduction-band bottom. It takes more than one electron at once (negative U), and there the charge +1 lies 1.71 eV higher. No negative state was found to be stable in the gap.", "Counting from the valence-band top, the study from r²SCAN's energies, in HSE06's gap of 6.8 eV, has (+2/0) at 3.30 eV. That puts (+2/0) 3.46 eV below HSE06's conduction-band bottom.", "At a charge of +2, one Si atom nearby moves 1.0 Å away from the site, and then has 4 O at 1.59 to 1.79 Å, while one other Si atom moves 1.0 Å away from the site. At a charge of 0, its 2 nearest Si (at first 1.66 Å away) move about 0.2 Å inwards.", "No run was made at a negative charge, since the search stops where PBEsol shows no level of the defect's own for more electrons, so such a state isn't ruled out.", "Another form of this crystal is 1 meV per atom lower, so this one may be unstable to a distortion that this supercell can't hold."]}, "run_times": {"this_property": ["Our DFT code, r²SCAN DFPT permittivity and Born charges with their ground state (80 atoms, 12 k-points, further k-points of its own for the field's response): 81 s on 16 vCPUs (AMD EPYC).", "Our DFT code, RPA@r²SCAN dielectric matrix at one q-point with its ground state (80 atoms, 2 k-points, 3,469 empty bands, 100 eV screening cutoff): 6.7 min on 16 vCPUs (AMD EPYC).", "Our DFT code, DD-RSH-CAM single point (80 atoms, 8 k-points): 3.1 min on 32 vCPUs (AMD EPYC).", "Our DFT code, r²SCAN single point (80 atoms, 12 k-points): 13 s on 16 vCPUs (AMD EPYC).", "Our DFT code, HSE06 single point (80 atoms, 8 k-points): 2.8 min on 32 vCPUs (AMD EPYC).", "Our DFT code, r²SCAN single point with band energies (80 atoms, 24 k-points, bands at 4 k-points): 19 s on 16 vCPUs (AMD EPYC).", "Our DFT code, r²SCAN DFPT Γ-point phonons, permittivity and Born charges with their ground state (80 atoms, 12 k-points, further k-points of its own for the field's response): 6.1 min on 16 vCPUs (AMD EPYC).", "pydefect, finite-size charge corrections, 10 runs: 2 to 4 s each on 4 vCPUs, summing to 28 s.", "Its runs, timed or not, include those on the perfect crystal, and the semilocal search for the defect's structures."]}}